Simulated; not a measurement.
{"formula": "CrAmTeO6", "space_group": "P-31c", "property": "altermagnetism and spin splitting", "method": {"name": "r²SCAN+U (U = 1 eV on Cr)", "program": "dft", "known_error": "Its classing of a given order agreed with a second analysis for all 137 antiferromagnets in our tests, so it is as sure as the calculated order and structure."}, "notes": ["These values belong to the calculated collinear order, which may well not be the real one, and another order would have others.", "The values leave out spin–orbit coupling.", "The remaining notes are on the crystal's structure and ground state.", "Nearly all the compounds of Am from which the hull is built are copies of like elements' compounds, so a missing competing phase is likelier than usual.", "A partly filled 5f shell has several states in r²SCAN, and a calculation can end in one that is up to 0.1 eV per atom above the lowest, with another gap and another ranking of the magnetic orders. In our tests against measurement, r²SCAN bound trivalent americium too weakly, by about 0.8 eV for each Am atom, and tetravalent by 0.4. So it can make americium divalent where it really isn't.", "The moments on americium are the spins alone, without the orbital moment. In trivalent americium, the usual kind, the orbital moment cancels the spin, so americium may really have no moment.", "r²SCAN puts the filled 5f levels of americium too high and the empty ones too low, so the real gap may be much wider than r²SCAN's, as it was by 1.5 to 2 eV in our tests of three dioxides.", "With spin–orbit coupling a gap in r²SCAN+U is usually too narrow, so it needn't be nearer the real one than the gap without.", "r²SCAN+U can choose the wrong magnetic order, or give one to a crystal that really has none."], "caution": "The crystal's structure or ground state is in some doubt; see the notes after the results.", "values": {"is_altermagnet": false, "largest_spin_moment_within_a_sphere_μB": 5.49, "best_other_order_less_best_altermagnet_meV_per_magnetic_atom": -85}, "structure": {"cell": {"a": 5.151, "c": 10.153}, "sites": [["Cr", "2c", "1/3", "2/3", 0.25], ["Am", "2b", 0, 0, 0], ["Te", "2d", "2/3", "1/3", 0.25], ["O", "12i", 0.0082, 0.3711, 0.644]], "relaxed_in": "r²SCAN+U (U = 1 eV on Cr)", "starting_structure": "a guess, made by putting other elements into another crystal's structure, with its cell estimated from like compounds, by learned potentials and a fit to DFT's volumes"}, "ground_state": {"method": "r²SCAN+U", "program": "dft", "energy_above_hull_meV_per_atom": 0, "magnetic_order": "antiferromagnetic"}, "notes_on_the_results": {"notes": ["In the calculated order, spins are opposed in 1/3 of the Am–Cr pairs at 3.91 Å and in none of the Am–Am pairs at 5.08 Å. The real crystal's pattern can be another.", "It isn't an altermagnet, since a translation takes one spin's atoms to the other's, which makes the two spins' bands the same at every k-point. Of the orders that were searched, the best altermagnet lies 85 meV per Cr or Am atom higher. That compares the best order of each sort on the structure and k-points of the search's rougher runs, and so leaves out what each gains by relaxing.", "The remaining notes are on the crystal's structure and ground state.", "In its magnetic order, a distortion strains the crystal by up to 0.7% and shifts atoms by up to 0.02 Å, which is averaged out in the structure that is given.", "The ground state's band edges weren't searched for again with spin–orbit coupling, so its gap with that may be too wide."]}}